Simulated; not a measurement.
{"formula": "La4SnSe2S", "space_group": "Imma", "property": "plasma frequency and Fermi velocity", "method": {"name": "r²SCAN+rVV10", "program": "The DFT code and BoltzTraP2 26.3.1", "known_error": "In our tests on 28 metals, its plasma frequencies missed the measured ones by 13% in the median and were mostly too high, most of all in the magnets Fe and FeSn, at 1.7 and 2.6 times the measured."}, "notes": ["BoltzTraP2 interpolated the bands from 1331 irreducible k-points. The sums over the Fermi surface are at 300 K, without spin–orbit coupling. The plasma frequency is Drude's, unscreened. All electrons are taken to have one mean free path λ, which isn't calculated. Correlations that make electrons heavier are left out."], "structure": {"cell": {"a": 8.683, "b": 8.765, "c": 12.347}, "sites": [["La", "8h", 0, 0.0084, 0.7476], ["La", "8i", 0.2435, 0.25, 0.5039], ["Sn", "4a", 0, 0, 0], ["Se", "4b", 0, 0, 0.5], ["Se", "4c", 0.25, 0.25, 0.25], ["S", "4d", 0.25, 0.25, 0.75]], "relaxed_in": "r²SCAN+rVV10", "starting_structure": "a calculated one from the Alexandria database"}, "values": {"plasma_frequency_eV": 2.94, "rms_fermi_velocity_1e5_m_per_s": 4.9, "resistivity_times_mean_free_path_1e-16_ohm_m2": 29.8, "lowest_plasma_frequency_eV": 2.78, "highest_plasma_frequency_eV": 3.16, "resistivity_times_mean_free_path_along_best_axis_1e-16_ohm_m2": 25.7, "resistivity_times_mean_free_path_along_worst_axis_1e-16_ohm_m2": 32.6}, "ground_state": {"method": "r²SCAN+rVV10", "program": "dft", "energy_above_hull_meV_per_atom": 32, "magnetic_order": "none"}, "notes_on_the_results": {"notes": ["The plasma frequency is 3.16 eV along a, 2.86 along c and 2.78 along b, with a root mean square of 2.94. On their own k-mesh, these sums have 0.40 states per eV and atom at the Fermi level.", "The resistivity times λ is 25.7 × 10⁻¹⁶ Ω m² along a, 32.3 along c and 32.6 along b, with a harmonic mean of 29.8."]}, "run_times": {"this_property": ["r²SCAN+rVV10 single point with band energies, 9 runs (16 atoms, 5×5×5 k-mesh): from 19 s (bands at 38 k-points) to 81 s (bands at 320 k-points) on 16 vCPUs, summing to 8.2 min.", "BoltzTraP2, band interpolation and Boltzmann transport, 5 runs (16 atoms): from 2 s (5 bands, 38 irreducible k-points) to 8 s (6 bands, 1,331 irreducible k-points) on 4 vCPUs (AMD EPYC), summing to 17 s.", "Together these used 2.2 vCPU-hours."]}}